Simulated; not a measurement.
{"formula": "Mg2Mo3O8", "space_group": "P6_3mc", "property": "point defect", "of": {"defect": "Re on Mo's site"}, "method": {"name": "DD-RSH-CAM supercell at one k-point, with the atoms held where r²SCAN left them after a search in PBEsol, and corrected for its size", "program": "VASP 6.6.1, with our DFT code for the band gap and the permittivities, and pydefect 0.10.1 for the correction", "known_error": "Seventeen donors' levels were 0.19 eV from measured ones on average, but the six deeper than 0.1 eV were 0.4 off and the worst 1.7."}, "notes": ["Charges from +3 to −1 were calculated, in a supercell of 78 atoms whose images lie 9.9 Å apart. There, at one mean-value k-point, away from Γ, VASP relaxed 15 defect structures with PBEsol, and then, with r²SCAN, the best at each charge that the defect held. A relaxation stops, often at its first step in the second functional, once it is predicted to gain under 4 meV more in the first or 8 meV in the second, and that gain is counted. One that runs out of steps may have up to 50 meV left. The size correction (after Kumagai and Oba) uses a static permittivity of 6.8 to 13.8 by axis.", "VASP then ran DD-RSH-CAM on four of the defect's structures and on the perfect cell, with the atoms held. Those are the states that were stable in r²SCAN or might become so, and the hybrid hasn't tested any other charge. The valence-band top is the perfect cell's highest level, moved by r²SCAN's step from its k-point to the true top, and the gap of 3.6 eV is DD-RSH-CAM's by our DFT code. DD-RSH-CAM's share of exact exchange falls from 100% at short range to 18% at long range, which is the inverse of the crystal's electronic permittivity, and is half way between at 0.3 Å. Where a band edge is made of d levels whose shell isn't full, DD-RSH-CAM's gap can be far too wide: by 1 to 3 eV in the monoxides from MnO to NiO (Liu et al., 2020, J. Phys.: Condens. Matter 32, 015502). In our tests it is 0.7 eV too wide in TiO₂, whose shell is empty, and in LiCoO₂, whose cobalt has no moment, it is 6.5 eV where HSE06 gives 4.2.", "The remaining notes are on the crystal's structure and ground state.", "The gap in r²SCAN is typically 20 to 30% too narrow, by our tests."], "caution": "Some of these results are doubtful; see the notes after them.", "values": {"stable_charges": null, "transition_levels": null}, "structure": {"cell": {"a": 5.754, "c": 9.923}, "sites": [["Mg", "2b", "1/3", "2/3", 0], ["Mg", "2b", "1/3", "2/3", 0.4355], ["Mo", "6c", 0.1455, 0.8545, 0.6968], ["O", "2a", 0, 0, 0.0543], ["O", "2b", "1/3", "2/3", 0.8024], ["O", "6c", 0.1674, 0.8326, 0.3138], ["O", "6c", 0.4875, 0.5125, 0.5806]], "relaxed_in": "r²SCAN", "starting_structure": "a measured one from the Crystallography Open Database"}, "ground_state": {"method": "r²SCAN", "program": "our DFT code", "energy_above_hull_meV_per_atom": 0, "magnetic_order": "none"}, "notes_on_the_results": {"notes": ["Its levels in DD-RSH-CAM aren't settled, since not every run finished soundly.", "Counting from the valence-band top, the study from r²SCAN's energies, in HSE06's gap of 3.0 eV, has (+3/+1) unsettled at 0.87 eV; (+1/0) at 1.59 eV; (0/−1) at 2.92 eV. That puts (+1/0) 1.39 eV and (0/−1) 0.06 eV below HSE06's conduction-band bottom. Not all of that study's levels are settled.", "These further numbers aren't settled. By DD-RSH-CAM's own states, at +3 and +1, (+3/+1) lies 1.21 eV above the valence-band top."]}, "run_times": {"this_property": ["Our DFT code, r²SCAN DFPT permittivity and Born charges with their ground state (26 atoms, 75 k-points, further k-points of its own for the field's response): 23 s on 16 vCPUs (AMD EPYC).", "Our DFT code, RPA@r²SCAN dielectric matrix at one q-point with its ground state (26 atoms, 4 k-points, 1,187 empty bands, 150 eV screening cutoff): 29 s on 16 vCPUs (AMD EPYC).", "Our DFT code, DD-RSH-CAM single point (26 atoms, 48 k-points): 53 s on 16 vCPUs (AMD EPYC).", "Our DFT code, DD-RSH-CAM's screened stand-in single point with band energies (26 atoms, 48 k-points, bands at 1 k-point): 74 s on 16 vCPUs (AMD EPYC).", "Our DFT code, r²SCAN single point (26 atoms, 48 k-points): 14 s on 4 vCPUs (Intel Xeon).", "Our DFT code, HSE06 single point with band energies (26 atoms, 48 k-points, bands at 1 k-point): 59 s on 16 vCPUs (AMD EPYC).", "Our DFT code, r²SCAN single point with band energies (26 atoms, 75 k-points, bands at 4 k-points): 21 s on 4 vCPUs (Intel Xeon).", "Our DFT code, r²SCAN DFPT Γ-point phonons, permittivity and Born charges with their ground state (26 atoms, 75 k-points, further k-points of its own for the field's response): 3.0 min on 16 vCPUs (Intel Xeon).", "pydefect, finite-size charge corrections, 21 runs: 2 to 4 s each on 4 vCPUs (AMD EPYC), summing to 61 s.", "Its runs, timed or not, include those on the perfect crystal, and the semilocal search for the defect's structures."]}}